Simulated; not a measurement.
{"formula": "SrSn3S4", "space_group": "Pm", "property": "electronic permittivity and Born charges", "method": {"name": "HSE06 perturbation theory, with the ions held, on the structure from r²SCAN+rVV10", "program": "dft", "known_error": "In our tests of HSE06 on 19 crystals without moments, the electronic permittivity was typically 2% from the measured one, and at worst 35% too low."}, "notes": ["Those differ slightly, which adds to the error of any difference between the runs, and can by itself fail a check.", "The indices and the reflectance, at normal incidence, hold well below the gap and above the vibrations, and the polarisability is by Clausius and Mossotti's relation. A single permittivity is a mean over directions, and the single index and the reflectance follow from the mean electronic permittivity. The principal indices are listed lowest first, and the birefringence is their spread.", "Tensors have x along a and y in the plane of a and b, and a Born tensor is that of the atom at its site's listed position, with a row for each direction of the field. An element's sites are numbered in the structure's order.", "The structure's stability wasn't tested in HSE06.", "The values leave out spin–orbit coupling."], "caution": "Some of these results are doubtful; see the notes after them.", "structure": {"cell": {"a": 4.332, "b": 4.044, "c": 11.374, "beta": 92.04}, "sites": [["Sr", "1a", 0, 0, 0], ["Sn", "1a", 0.2075, 0, 0.5103], ["Sn", "1b", 0.5227, 0.5, 0.7302], ["Sn", "1b", 0.7185, 0.5, 0.2417], ["S", "1a", 0.3308, 0, 0.2518], ["S", "1a", 0.9171, 0, 0.7372], ["S", "1b", 0.4901, 0.5, 0.956], ["S", "1b", 0.8238, 0.5, 0.4628]], "relaxed_in": "r²SCAN+rVV10", "starting_structure": "a calculated one from the Open Quantum Materials Database"}, "values": {"electronic_permittivity": 10.4, "refractive_index": 3.23, "principal_refractive_indices": [3.047, 3.23, 3.401], "birefringence": 0.354, "reflectance_below_the_gap": 0.278, "electronic_polarisability_Å3_per_formula_unit": 36.1, "electronic_permittivity_tensor": [[10.3, 0, 0.36], [0, 11.6, 0], [0.36, 0, 9.41]], "born_charges_e": [{"site": "Sr", "mean": 2.85, "tensor": [[2.58, 0, 0.2], [0, 2.43, 0], [-0.04, 0, 3.53]]}, {"site": "Sn1", "mean": 3.71, "tensor": [[3.47, 0, -0.89], [0, 4.36, 0], [0.21, 0, 3.3]]}, {"site": "Sn2", "mean": 3.31, "tensor": [[3.03, 0, -0.26], [0, 4.03, 0], [-0.65, 0, 2.89]]}, {"site": "Sn3", "mean": 3.16, "tensor": [[2.78, 0, 1.06], [0, 3.59, 0], [0.41, 0, 3.11]]}, {"site": "S1", "mean": -3.38, "tensor": [[-3.29, 0, 0.32], [0, -4.17, 0], [0.31, 0, -2.69]]}, {"site": "S2", "mean": -3.47, "tensor": [[-3.61, 0, 0.43], [0, -4.42, 0], [0.34, 0, -2.39]]}, {"site": "S3", "mean": -2.88, "tensor": [[-2.21, 0, 0.02], [0, -1.98, 0], [0.16, 0, -4.46]]}, {"site": "S4", "mean": -3.29, "tensor": [[-2.75, 0, -0.87], [0, -3.83, 0], [-0.74, 0, -3.3]]}]}, "ground_state": {"method": "r²SCAN+rVV10", "program": "dft", "energy_above_hull_meV_per_atom": 32, "magnetic_order": "none"}, "notes_on_the_results": {"notes": ["The field's first k-mesh was too coarse, so HSE06's response is from a finer one.", "Where the gap without exact exchange is narrow or closed, as it is here, HSE06's electronic permittivity can be far off.", "The remaining notes are on the crystal's structure and ground state.", "At its size, the gap in r²SCAN+rVV10 is typically 20 to 40% too narrow, by our tests, and can be under half the real one."]}, "run_times": {"this_property": ["HSE06 single point (8 atoms, 50 k-points): 22 s on 16 vCPUs (AMD EPYC).", "HSE06 DFPT permittivity and Born charges with their ground state (8 atoms, 50 k-points): 18 min on 16 vCPUs (AMD EPYC).", "r²SCAN DFPT permittivity and Born charges with their ground state (8 atoms, 50 k-points): 46 s on 16 vCPUs (AMD EPYC).", "r²SCAN DFPT permittivity and Born charges with their ground state (8 atoms, 120 k-points, 360-point k-mesh for the density and further k-points of its own for the field's response): 6 s on one H100 GPU.", "HSE06 DFPT permittivity and Born charges with their ground state (8 atoms, 168 k-points, further k-points of its own for the field's response): 4.3 min on 32 vCPUs (AMD EPYC).", "Together these used 7.3 vCPU-hours and 6 s of an H100."]}}